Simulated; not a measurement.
{"material": "amorphous SiO₂/largely crystalline HfO₂ with an oxide layer of 75% Dy and 25% Ca", "family": "dipole layers between amorphous silica and largely crystalline hafnia", "design": {"dopant": "Ca", "codopant": "Dy", "share": 75}, "added_cations_1e14_per_cm2": {"Ca": 1.81, "Dy": 5.44}, "method": "Learned potentials made this structure. NEP89 quenched the two films, and PET-MAD relaxed them, and then, with every mass set to 25 u, melted the middle of the stack at 5000 K, held it at 3200 K for 4.5 ps, cooled it to 1400 K in 9 ps and then to 100 K, and relaxed it. r²SCAN in our DFT code at 500 eV (PAW, Γ point, dipole correction) then relaxed it for up to 12 steps, towards 0.12 eV/Å. Atoms tagged 0 stayed where the potentials put them, and those tagged 2 moved as one body. The undoped stacks' and crystalline oxides' values were calculated beforehand in our DFT code, with the same PAW files. A threshold shift is the vacuum step of a blank, which is the same stack with a layer of HfO₂, less this stack's. The learned potential is poor for open 4f shells, so it melted Y in place of Dy, and only the DFT relaxation tells the two apart. There Dy is trivalent, with its 4f electrons held in the core, so their levels are left out of the gap.", "check_against_measurements": "This method missed its check: for six elements, differences between mean shifts were 0.32 V off, where 0.25 was allowed and predicting no change gives 0.44. That supports a large change's direction, and not its size. The other quantities are unchecked. No measured shift was compared for Ca. Measured with Dy alone, in other stacks: about −0.25 V from a 1 nm cap, of which an unknown share reached the interface (Van Elshocht et al., Journal of Vacuum Science and Technology B 27, 209, 2009).", "limits": "There is no silicon channel, gate metal or fixed charge, and the layer was put at the interface by hand. The potentials have no explicit long-range electrostatics. PET-MAD's energies favour large dipoles more than r²SCAN's do, so it probably exaggerates differences between layers. The slab's free faces can set its gap. The melt's height is fixed by an assumed volume for each oxide, which the added thickness mostly repeats.", "note": "This is one small glass. Its step scatters from glass to glass by 0.6 to 1.2 V, depending on the layer, so only the mean of many is a prediction. A state's shares are as our DFT code divides it among the atoms, and another division would give other shares.", "caution": "Some of these results are doubtful; see the notes after them.", "zero_of_the_shifts": "The blank only adds HfO₂ to HfO₂, which should shift nothing, yet its vacuum step lies 0.26 ± 0.05 V from that of the stack with no layer, for an unknown cause. So the zero of these shifts is unsure by about that much, and those from the blank were mostly more negative than the measured ones.", "threshold_shift_of_all_cells_V": {"mean": -0.595, "standard_error": 0.078, "cells": 128, "mean_from_the_stack_with_no_layer": -0.33}, "r2SCAN": {"vacuum_step_hafnia_less_silica_eV": 0.194, "slab_gap_eV": 3.721, "highest_filled_state_shares": {"O": 0.96, "Si": 0.0, "Hf": 0.04, "Dy": 0.0, "Ca": 0.0}, "lowest_empty_state_shares": {"O": 0.62, "Si": 0.14, "Hf": 0.09, "Dy": 0.06, "Ca": 0.08}, "threshold_shift_V": -1.078, "largest_force_left_eV_per_angstrom": 0.095, "dopants": {"Ca": {"effective_coordination_number": 4.69, "oxygen_bond_angstrom": 2.381, "share_of_its_oxygens_on_Si": 0.8, "share_of_its_oxygens_on_Hf": 0.1}, "Dy": {"effective_coordination_number": 5.38, "oxygen_bond_angstrom": 2.259, "share_of_its_oxygens_on_Si": 0.58, "share_of_its_oxygens_on_Hf": 0.38}}, "Si_O_Si_bridges": 39, "oxygens_on_one_Si": 17, "O_O_bonds": 0}, "structure_from_the_learned_potentials": {"cell_angstrom": [10.5, 10.5, 29.0], "elements": "O Si O O O O Si O O O Si O O Si O O Si Si Si O O Si O O O Si Si O Si O O O Si O O Si Si O O Si O Si O Si O O O O Si Si O O Si O O Si O O Si O O O O O O O Si O O O Si O O O Hf O O O O O Hf O O Hf O O Hf O O O Hf O O O Hf O O O Hf O Hf O O O O O O O O O O O Hf O O Hf Hf Hf O O Hf O O Hf Hf Hf Hf Hf Hf Hf O O O Hf Hf Hf O O O O O O Hf O Dy O O O Dy O Dy Dy O O O O O O O Dy Dy Ca Ca", "tags": "0100100010110011011101001011001101001001100010000001001000010111011011111122122211121122122121122121112221121222221121222221212221111111211112121111111111111111111", "positions_angstrom": [[7.891, 5.193, 6.366], [9.145, 1.374, 10.714], [6.822, 0.282, 8.095], [1.609, 0.13, 8.046], [2.442, 1.016, 10.074], [0.536, 1.276, 5.924], [8.693, 3.921, 7.03], [8.406, 7.182, 8.067], [2.988, 9.336, 11.51], [0.491, 7.145, 7.959], [8.41, 5.057, 9.986], [7.909, 1.986, 9.855], [2.058, 3.404, 5.416], [9.74, 7.282, 9.006], [9.677, 6.082, 10.082], [6.677, 8.548, 10.02], [4.563, 2.6, 8.304], [2.957, 7.796, 14.945], [5.154, 6.589, 13.496], [7.01, 5.866, 9.856], [5.439, 8.671, 7.799], [9.37, 9.058, 11.438], [3.94, 5.146, 5.277], [1.858, 6.798, 5.686], [4.625, 6.895, 9.904], [4.308, 0.776, 5.976], [6.095, 7.059, 10.458], [3.8, 7.56, 13.512], [6.03, 9.64, 8.949], [7.02, 7.79, 5.893], [8.744, 4.212, 14.444], [4.22, 1.97, 12.204], [7.302, 1.797, 8.362], [9.84, 8.579, 9.933], [4.41, 7.724, 5.531], [0.564, 7.515, 6.363], [7.849, 3.594, 15.671], [9.622, 7.086, 5.735], [4.414, 2.258, 5.227], [3.22, 2.279, 11.003], [8.588, 10.418, 11.043], [1.221, 1.483, 8.848], [6.127, 2.892, 8.402], [3.434, 6.524, 6.013], [8.489, 8.261, 12.502], [3.928, 3.719, 7.35], [5.436, 10.142, 5.618], [4.317, 1.161, 7.567], [8.194, 6.815, 6.487], [3.628, 3.622, 5.761], [8.135, 2.38, 7.078], [2.926, 4.506, 17.443], [0.884, 2.815, 6.345], [3.536, 6.479, 7.623], [10.381, 1.53, 9.666], [1.424, 10.497, 6.424], [8.848, 4.271, 8.591], [2.868, 0.084, 5.688], [5.616, 8.594, 6.182], [1.328, 3.922, 14.255], [0.703, 9.109, 6.106], [4.687, 0.738, 17.89], [2.036, 3.184, 11.608], [4.862, 10.395, 9.818], [10.112, 3.799, 6.257], [3.972, 2.934, 9.748], [3.226, 7.128, 9.111], [1.507, 2.741, 7.861], [3.015, 8.77, 8.938], [0.242, 9.299, 12.266], [3.329, 9.873, 10.091], [2.117, 6.625, 10.15], [3.062, 6.357, 15.677], [6.752, 0.67, 20.155], [10.144, 0.634, 22.244], [8.397, 10.018, 21.957], [6.265, 8.757, 19.588], [6.645, 9.696, 23.768], [8.395, 7.294, 21.764], [8.392, 2.045, 21.757], [8.256, 0.744, 16.122], [5.991, 6.756, 12.086], [5.255, 3.688, 17.983], [4.894, 8.548, 23.346], [8.508, 2.955, 17.058], [4.666, 5.048, 13.81], [1.393, 8.55, 23.349], [1.393, 4.772, 21.959], [8.379, 5.951, 17.801], [4.893, 10.019, 21.954], [8.393, 3.296, 23.343], [7.527, 3.512, 19.686], [8.394, 4.769, 21.957], [9.258, 7.093, 15.326], [8.114, 9.678, 19.678], [3.145, 2.003, 23.713], [3.148, 7.254, 23.722], [3.81, 8.738, 18.903], [6.644, 5.883, 22.248], [6.415, 5.952, 20.074], [10.06, 6.948, 18.398], [9.989, 0.622, 20.068], [4.892, 4.771, 21.958], [6.64, 7.255, 23.716], [6.643, 2.003, 23.711], [3.162, 5.956, 19.968], [0.973, 8.427, 17.901], [4.89, 7.296, 21.762], [8.666, 8.442, 18.303], [4.892, 2.045, 21.757], [10.14, 2.002, 23.716], [1.393, 10.02, 21.956], [3.143, 0.634, 22.242], [1.39, 7.298, 21.767], [0.061, 5.934, 19.982], [8.834, 2.284, 19.154], [8.395, 8.548, 23.348], [3.71, 2.501, 17.665], [3.142, 9.696, 23.769], [1.39, 2.047, 21.759], [4.892, 3.296, 23.343], [10.145, 9.694, 23.772], [10.141, 7.252, 23.725], [1.683, 4.795, 19.061], [10.143, 5.886, 22.251], [1.395, 1.539, 19.674], [1.392, 3.298, 23.345], [6.646, 0.632, 22.241], [3.142, 5.886, 22.25], [4.541, 5.019, 16.307], [0.658, 5.607, 17.432], [0.16, 3.13, 19.164], [3.073, 0.45, 20.169], [6.863, 4.84, 18.464], [4.825, 7.073, 19.578], [4.956, 10.383, 19.61], [6.643, 4.444, 23.771], [8.26, 0.561, 18.147], [6.17, 6.954, 14.671], [1.958, 0.985, 17.78], [2.718, 3.031, 19.432], [10.143, 4.443, 23.773], [2.506, 9.527, 17.618], [3.142, 4.444, 23.773], [9.812, 9.012, 14.382], [9.402, 2.092, 12.104], [7.71, 9.474, 15.545], [5.394, 6.414, 17.669], [3.294, 3.318, 13.725], [3.338, 9.038, 15.88], [7.379, 7.492, 16.436], [0.134, 3.959, 12.453], [4.035, 3.032, 15.712], [1.412, 7.917, 14.46], [6.695, 4.658, 16.118], [8.386, 4.404, 11.465], [0.181, 6.058, 12.916], [9.946, 0.448, 15.344], [7.258, 2.189, 14.984], [1.706, 7.63, 12.041], [0.632, 5.771, 15.209], [7.354, 2.782, 12.77], [8.294, 6.23, 13.278]]}, "structure_after_r2SCAN": {"cell_angstrom": [10.5, 10.5, 29.0], "elements": "O Si O O O O Si O O O Si O O Si O O Si Si Si O O Si O O O Si Si O Si O O O Si O O Si Si O O Si O Si O Si O O O O Si Si O O Si O O Si O O Si O O O O O O O Si O O O Si O O O Hf O O O O O Hf O O Hf O O Hf O O O Hf O O O Hf O O O Hf O Hf O O O O O O O O O O O Hf O O Hf Hf Hf O O Hf O O Hf Hf Hf Hf Hf Hf Hf O O O Hf Hf Hf O O O O O O Hf O Dy O O O Dy O Dy Dy O O O O O O O Dy Dy Ca Ca", "tags": "0100100010110011011101001011001101001001100010000001001000010111011011111122122211121122122121122121112221121222221121222221212221111111211112121111111111111111111", "positions_angstrom": [[7.891, 5.193, 6.366], [9.156, 1.383, 10.715], [6.822, 0.282, 8.095], [1.609, 0.13, 8.046], [2.481, 0.998, 10.049], [0.536, 1.276, 5.924], [8.693, 3.921, 7.03], [8.406, 7.182, 8.067], [3.026, 9.355, 11.508], [0.491, 7.145, 7.959], [8.392, 5.051, 9.987], [7.899, 1.976, 9.858], [2.058, 3.404, 5.416], [9.74, 7.282, 9.006], [9.629, 6.107, 10.097], [6.731, 8.558, 9.977], [4.563, 2.6, 8.304], [3.161, 7.824, 14.805], [5.308, 6.632, 13.402], [6.987, 5.839, 9.766], [5.439, 8.671, 7.799], [9.462, 9.078, 11.394], [3.94, 5.146, 5.277], [1.858, 6.798, 5.686], [4.652, 6.942, 9.914], [4.308, 0.776, 5.976], [6.15, 7.068, 10.402], [3.928, 7.55, 13.334], [6.03, 9.64, 8.949], [7.02, 7.79, 5.893], [9.32, 4.343, 14.471], [4.421, 2.016, 12.089], [7.302, 1.797, 8.362], [9.896, 8.597, 9.884], [4.41, 7.724, 5.531], [0.564, 7.515, 6.363], [8.226, 3.689, 15.489], [9.622, 7.086, 5.735], [4.414, 2.258, 5.227], [3.274, 2.248, 10.991], [8.639, 10.408, 10.988], [1.221, 1.483, 8.848], [6.127, 2.892, 8.402], [3.434, 6.524, 6.013], [8.618, 8.277, 12.475], [3.928, 3.719, 7.35], [5.436, 10.142, 5.618], [4.317, 1.161, 7.567], [8.194, 6.815, 6.487], [3.628, 3.622, 5.761], [8.135, 2.38, 7.078], [3.342, 4.536, 17.256], [0.884, 2.815, 6.345], [3.536, 6.479, 7.623], [10.394, 1.555, 9.674], [1.424, 10.497, 6.424], [8.848, 4.271, 8.591], [2.868, 0.084, 5.688], [5.616, 8.594, 6.182], [1.584, 3.974, 14.24], [0.703, 9.109, 6.106], [5.24, 0.838, 17.676], [2.073, 3.053, 11.664], [4.872, 10.391, 9.816], [10.112, 3.799, 6.257], [3.931, 2.961, 9.717], [3.252, 7.125, 9.107], [1.507, 2.741, 7.861], [3.018, 8.766, 8.929], [0.354, 9.33, 12.175], [3.336, 9.868, 10.08], [2.148, 6.579, 10.111], [3.376, 6.424, 15.561], [7.278, 0.707, 19.926], [10.647, 0.639, 22.012], [8.899, 10.023, 21.725], [6.752, 8.8, 19.318], [7.147, 9.701, 23.537], [8.898, 7.299, 21.533], [8.895, 2.049, 21.526], [8.552, 0.881, 15.981], [6.171, 6.815, 12.022], [5.694, 3.752, 17.72], [5.396, 8.553, 23.114], [8.72, 3.052, 16.926], [4.894, 5.058, 13.632], [1.896, 8.555, 23.118], [1.896, 4.776, 21.728], [8.797, 5.995, 17.596], [5.396, 10.024, 21.722], [8.896, 3.3, 23.112], [7.868, 3.542, 19.555], [8.897, 4.774, 21.725], [9.447, 7.167, 15.156], [8.619, 9.694, 19.455], [3.648, 2.008, 23.481], [3.651, 7.259, 23.49], [4.311, 8.786, 18.651], [7.146, 5.888, 22.016], [6.898, 5.988, 19.841], [10.465, 6.953, 18.256], [10.479, 0.57, 19.879], [5.394, 4.776, 21.726], [7.143, 7.26, 23.485], [7.146, 2.008, 23.479], [3.642, 5.98, 19.752], [1.399, 8.45, 17.775], [5.393, 7.3, 21.53], [9.123, 8.483, 18.058], [5.394, 2.05, 21.525], [10.643, 2.007, 23.484], [1.896, 10.025, 21.725], [3.646, 0.639, 22.01], [1.893, 7.302, 21.535], [0.494, 5.938, 19.817], [9.193, 2.268, 19.197], [8.898, 8.552, 23.116], [4.154, 2.553, 17.461], [3.645, 9.701, 23.538], [1.893, 2.052, 21.528], [5.395, 3.3, 23.111], [10.648, 9.699, 23.541], [10.644, 7.257, 23.494], [2.14, 4.832, 18.898], [10.646, 5.89, 22.019], [1.835, 1.571, 19.446], [1.895, 3.302, 23.114], [7.148, 0.637, 22.01], [3.645, 5.89, 22.018], [4.932, 5.123, 16.106], [1.076, 5.656, 17.285], [0.526, 3.118, 19.043], [3.552, 0.48, 19.917], [7.316, 4.822, 18.247], [5.31, 7.115, 19.38], [5.444, 10.432, 19.366], [7.146, 4.448, 23.539], [8.777, 0.632, 17.975], [6.23, 7.02, 14.645], [2.418, 1.022, 17.556], [3.137, 3.068, 19.226], [10.646, 4.448, 23.541], [2.911, 9.551, 17.462], [3.644, 4.448, 23.541], [10.027, 9.095, 14.309], [9.336, 2.102, 12.103], [8.0, 9.586, 15.46], [5.821, 6.442, 17.484], [3.487, 3.352, 13.666], [3.579, 9.119, 15.65], [7.671, 7.578, 16.356], [0.187, 3.857, 12.607], [4.438, 3.068, 15.52], [1.593, 7.909, 14.369], [7.074, 4.788, 15.802], [8.328, 4.393, 11.455], [0.333, 6.012, 12.785], [10.222, 0.563, 15.184], [7.644, 2.341, 14.706], [1.776, 7.588, 11.999], [0.778, 5.792, 15.114], [7.1, 2.675, 12.504], [8.473, 6.237, 13.221]]}, "notes_on_the_results": {"known_limit": "Where our DFT code holds a lanthanide's 4f shell in the core, it uses pslibrary's PAW files with an added f projector. That projector was set by agreement with VASP, so a repeat in VASP isn't wholly independent. "}, "run_times": ["melt and quench of 2 cells with the learned potential PET-MAD, 64 runs (163 atoms): 2,611 to 8,496 s each on 4 vCPUs (AMD EPYC, Intel Xeon).", "r²SCAN relaxation in our DFT code, 128 runs (163 atoms): 133 to 1,072 s each on 16 vCPUs (AMD EPYC, Intel Xeon).", "HSE06 single point in our DFT code, 4 runs (163 atoms): 507 to 1,267 s each on 16 vCPUs (AMD EPYC, Intel Xeon)."]}